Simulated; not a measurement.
{"formula": "Ca2Mo3O8", "space_group": "P-1", "property": "band gap", "method": {"name": "HSE06, without phonons or spin–orbit coupling", "program": "dft", "known_error": "In our one test on a magnet of a 4d or 5d metal HSE06's gap was about 2 eV wider than the measured one, and in 44 magnetic insulators of 3d metals it missed by 0.7 eV on average."}, "notes": ["Those differ slightly, which adds to the error of any difference between the runs, and can by itself fail a check.", "The least direct gap is taken within one spin.", "An atomic sphere holds only a third to three quarters of a 4d or 5d ion's spin.", "Coordinates of k are in the reciprocal axes of the conventional cell.", "The remaining notes are on the crystal's structure and ground state.", "The gap in r²SCAN+U may be too narrow, but a U on Mo or W can also open a gap in a crystal that is really a metal.", "r²SCAN+U can choose the wrong magnetic order, or give one to a crystal that really has none.", "With a U, an order of the d orbitals can distort a crystal far more than it really does."], "caution": "Some of these results are doubtful; see the notes after them.", "structure": {"cell": {"a": 5.213, "b": 6.393, "c": 6.441, "alpha": 119.61, "beta": 107.75, "gamma": 90.31}, "sites": [["Ca", "2i", 0.1584, 0.7231, 0.4442], ["Mo", "1a", 0, 0, 0], ["Mo", "2i", 0.4926, 0.2627, 0.0075], ["O", "2i", 0.0988, 0.1048, 0.7779], ["O", "2i", 0.0991, 0.6765, 0.7897], ["O", "2i", 0.424, 0.0933, 0.2051], ["O", "2i", 0.438, 0.5913, 0.202]], "relaxed_in": "r²SCAN+U (U = 2.7 eV on Mo)", "starting_structure": "a calculated one from the Open Quantum Materials Database"}, "values": {"band_gap_eV": 1.67, "gap_type": "between opposite spins", "valence_top_at": "zone-boundary point k = (0.5, 0, 0)", "conduction_bottom_at": "zone-boundary point k = (0, 0, 0.5)", "least_direct_gap_eV": 1.74, "least_direct_gap_at": "zone-boundary point k = (0.5, 0, 0)", "sizes_of_the_largest_moments_within_atomic_spheres_μB": {"Mo": 1.04}}, "ground_state": {"method": "r²SCAN+U", "program": "dft", "energy_above_hull_meV_per_atom": 46, "band_gap_eV": 1.54, "magnetic_order": "ferrimagnetic", "kind_of_order_is_decided_in_this_method": false}, "notes_on_the_results": {"notes": ["The valence top is in the majority spin, and the conduction bottom in the other.", "HSE06 can hold up moments and open a false gap in a compound of a 4d or 5d metal that is really a metal, as many ruthenates and molybdates are.", "The remaining notes are on the crystal's structure and ground state.", "The crystal's relaxation began in space group Cm with 13 atoms in the primitive cell, and didn't keep that symmetry.", "Learned potentials relaxed some other structures of this formula and put them higher, and DFT didn't calculate them, so one may still be lower.", "The magnetic order is undecided, since the lowest states are too close to rank with confidence.", "A U works against bonds between atoms of Mo or W, and favours moments in their place: in our tests with r²SCAN, it removed the pairs of MoO₂'s measured structure, and took the real La₂Mo₂O₇ from 9 to 67 meV per atom above the hull. Here such atoms have moments and lie near enough to bond, so those moments, the structure and any gap may be false, and the crystal may seem more stable than it is."]}, "run_times": {"this_property": ["HSE06 single point with band energies (13 atoms, 48 k-points, bands at 4 k-points, spin-polarised): 44 s on 16 vCPUs (AMD EPYC).", "PBEsol+U single point, 2 runs (13 atoms, 3×3×3 k-mesh, spin-polarised): 5 s each on 4 vCPUs (AMD EPYC).", "PBEsol+U search for the lowest filling of the orbitals (13 atoms, 3×3×3 k-mesh, spin-polarised, light settings): 33 s on 4 vCPUs (AMD EPYC).", "HSE06 single point with band energies (13 atoms, 48 k-points, bands at 4 k-points, spin-polarised): 3.8 min on 16 vCPUs (Intel Xeon).", "Together these used 75 vCPU-minutes."]}}